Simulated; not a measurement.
{"formula": "CrTa2S6", "space_group": "C2/m", "property": "relaxed structure and formation energy", "method": {"name": "r²SCAN+rVV10", "program": "dft", "known_error": "On layered crystals in our tests, it missed measured formation enthalpies by 0.08 eV per atom and volumes by 1.9% on average. Its competing phases and elements may have used any of our builds. Put on one zero, their energies agreed within 0.13 meV per atom in nine of ten, but about one magnetic run in fifty ended in another state."}, "notes": ["A learned potential took the relaxation's first steps, and DFT finished it. No distortion of lower symmetry was looked for, except any that an order of spins or orbitals brings, so the crystal may be unstable against one.", "The values with spin–orbit coupling rest on a further run, with no atom moved and the spins started along c. All the others leave it out.", "The hull is built from a list of measured and predicted phases of these elements, in the same method. Most of those were relaxed by a learned potential and then loosely by DFT, which in a few left the potential's cell as it was.", "In our tests the cohesive energies of 22 transition metals missed by 0.4 eV per atom on average, and a compound carries its elements' errors in proportion.", "A label such as S1 counts that element's sites, in the structure's order.", "The formation energy is relative to antiferromagnetic bcc Cr, bcc Ta and orthorhombic S₈.", "Its gap is called direct or indirect in the zone of the magnetic cell, which is twice as large as the crystal's primitive cell and folds its bands.", "r²SCAN+rVV10 can choose the wrong magnetic order, or give one to a crystal that really has none."], "caution": "Some of these results are doubtful; see the notes after them.", "structure": {"cell": {"a": 11.996, "b": 3.268, "c": 10.043, "beta": 115.94}, "sites": [["Cr", "2a", 0, 0, 0], ["Ta", "4i", 0.3133, 0, 0.7044], ["S", "4i", 0.0138, 0, 0.2407], ["S", "4i", 0.2165, 0, 0.1268], ["S", "4i", 0.3397, 0, 0.4605]], "relaxed_in": "r²SCAN+rVV10", "before_relaxation": {"source": "a calculated one from the Alexandria database", "space_group": "C2/m", "cell": {"a": 13.581, "b": 3.266, "c": 10.618, "beta": 121.47}, "sites": [["Cr", "2a", 0, 0, 0], ["Ta", "4i", 0.3191, 0, 0.7053], ["S", "4i", 0.021, 0, 0.2328], ["S", "4i", 0.2019, 0, 0.1319], ["S", "4i", 0.3291, 0, 0.4657]]}}, "values": {"formation_energy_eV_per_atom": -1.031, "energy_above_hull_meV_per_atom": 95, "cohesive_energy_eV_per_atom": 5.35, "band_gap_eV": 0.13, "gap_is_direct": false, "least_direct_gap_eV": 0.15, "density_g_per_cm3": 5.69, "volume_Å3_per_atom": 19.67, "magnetic_order": "antiferromagnetic", "kind_of_order_is_decided_in_this_method": true, "net_moment_μB_per_formula_unit": 0.0, "formation_energy_with_spin_orbit_eV_per_atom": -1.027, "band_gap_with_spin_orbit_eV": 0.13, "dimensions_of_bonding": 2, "is_polar": false, "nearest_neighbours_Å": {"Cr–S": 2.34, "Ta–S": 2.47}, "neighbours": {"Cr": "4 S (2 at 2.34 and 2 at 2.35 Å), 2 Cr at 3.27 Å and 4 Ta at 3.27 Å [CrS₄ square, angles 83 to 97°]", "Ta": "7 S at 2.47 to 2.60 Å, 2 Ta at 3.27 Å and 2 Cr at 3.27 Å", "S1": "1 Cr at 2.35 Å and 2 Ta at 2.50 Å", "S2": "1 Cr at 2.34 Å and 2 Ta at 2.49 Å", "S3": "3 Ta (2 at 2.47 and 1 at 2.60 Å)"}, "lowest_mixture_of_other_formulas": [{"formula": "CrTaS4", "space_group": "C2", "share_of_atoms": 0.667, "formation_energy_eV_per_atom": -1.084, "structure_is_by_analogy": true}, {"formula": "TaS2", "space_group": "P6_3/mmc", "share_of_atoms": 0.333, "formation_energy_eV_per_atom": -1.209, "structure_is_from": "the Materials Project"}], "energy_above_that_mixture_meV_per_atom": 95}, "notes_on_the_results": {"notes": ["Through its 4 S, Cr shares edges with 4 Ta. Through its 7 S, Ta shares faces with 2 Ta, and edges with 2 Cr and 2 Ta.", "The strongest bonds, judged by their lengths, form layers, and the shortest contact between those is S–S at 3.40 Å.", "Another structure of this formula, one from Alexandria in space group C2/m too but with its atoms arranged differently, lies 84 meV per atom below the crystal. That structure has a formation energy of −1.115 eV per atom and 19.9 Å³ per atom, and is listed with 9 atoms in its primitive cell. On its own mesh of k-points, that structure's gap is zero in r²SCAN+rVV10 (a full calculation may find another magnetic order, and a gap that differs by about 1 eV).", "Spin–orbit coupling changes the gap by at most a third, and on average narrows the direct gaps by under a third of the least one, so the bands are taken not to be inverted by it.", "Calculated moments can open a gap as narrow as this crystal's in one that is really a metal, as r²SCAN's do in TaSe₂, though a real gap may also be wider."]}, "run_times": {"relaxation_and_ground_state": ["The learned potential PET-OMat, first guess at the structure, which DFT may not use (9 atoms): 8 s on 4 vCPUs (AMD EPYC).", "r²SCAN+rVV10 single point (9 atoms, 48 k-points, spin-polarised): 19 s on 4 vCPUs (Intel Xeon).", "r²SCAN+rVV10 single point, 19 runs (spin-polarised, light settings): from 6 s (9 atoms, 225 k-points) to 62 s (36 atoms, 60 k-points) on 16 vCPUs, summing to 5.3 min.", "r²SCAN+rVV10 relaxation, 5 runs (spin-polarised): from 22 s (9 atoms, 225 k-points, 3 steps) to 51 s (9 atoms, 225 k-points, 9 steps) on 16 vCPUs, summing to 2.8 min.", "r²SCAN+rVV10 single point with band energies, 6 runs (18 atoms, spin-polarised): from 14 s (40 k-points, bands at 15 k-points) to 39 s (120 k-points, bands at 30 k-points) on 16 vCPUs, summing to 2.9 min.", "r²SCAN+rVV10+SOC single point with band energies, 2 runs (18 atoms, 40 k-points): 24 s (with a search for the band edges over many further k-points) and 33 s (bands at 15 k-points) on 16 vCPUs (AMD EPYC).", "Together these used 3.2 vCPU-hours."]}}